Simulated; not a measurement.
{"formula": "SnS2", "space_group": "P-3m1", "property": "the optical frequencies, with the atoms that move in each", "method": {"name": "lattice dynamics at Γ, starting from the crystal as relaxed in r²SCAN+rVV10", "program": "our DFT code", "run_in": "r²SCAN+rVV10", "as_run": ["Our DFT code calculated the vibrations at Γ from displacements in r²SCAN+rVV10, for the relaxed crystal."], "in_general": "The harmonic frequencies at the zone centre of the primitive cell are calculated in the ground state's own method and magnetic order, for a metal or an insulator. They leave out the longitudinal shift, anharmonicity and the rest of the zone, so they can't show that a crystal is stable. Against 15 or more crystals' measurements, r²SCAN's and HSE06's highest frequency was typically 2 or 3% off, more if soft. Our DFT code gives the force constants, or VASP the forces on displaced atoms, from which our own scripts take them. The scripts impose the crystal's symmetry and the acoustic sum rule, and find the modes."}, "notes": ["Our DFT code calculated the vibrations at Γ from displacements in r²SCAN+rVV10, for the relaxed crystal."], "structure": {"cell": {"a": 3.661, "c": 5.965}, "sites": [["Sn", "1a", 0, 0, 0], ["S", "2d", "1/3", "2/3", 0.2455]], "relaxed_in": "r²SCAN+rVV10", "starting_structure": "a measured one from the Crystallography Open Database"}, "values": {"lowest_optical_vibration_at_Γ_in_cm⁻¹": 208, "highest_vibration_at_Γ_without_the_longitudinal_shift_in_cm⁻¹": 344}, "notes_on_the_results": {"notes": ["Optical vibrations at Γ in cm⁻¹, each with the element that has the largest share of its kinetic energy: 208 (×2, 65% S), 210 (×2, 100% S), 318 (100% S), 344 (65% S). In a polar crystal these are the transverse frequencies.", "Each element's frequency in cm⁻¹, if one of its atoms moved in every primitive cell, all in step, with the other atoms held, as a root mean square over sites and directions: Sn 155 and S 232. That leaves out the forces between an atom and its own copies, the nearest 3.7 Å away, so an atom that moved alone could be far faster. The root mean square of all the frequencies at Γ, with the three acoustic ones as zero, is 209 cm⁻¹."]}, "run_times": {"this_calculation": ["Our DFT code, r²SCAN+rVV10 finite-difference Γ-point phonons with their ground state (3 atoms, 243 k-points): 26 s on 4 vCPUs (Intel Xeon)."]}}